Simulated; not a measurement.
{"formula": "VMnAlB2", "space_group": "Amm2", "property": "orbital make-up of the electronic states", "method": {"name": "r²SCAN, with Löwdin's projections of the states", "program": "our DFT code", "known_error": "In our tests on 61 crystals, our DFT code and VASP agreed within 0.05 eV on a centre and 1 point on a share nine times in ten, but another choice of orbitals often changes a share by 10 to 60% of itself, and typically moves a centre by 0.1 eV, or by 0.3 for an early metal's d and 0.7 for a metal's p."}, "notes": ["Our DFT code projects the states on free atoms' orbitals, made orthogonal by Löwdin's method, and our own script averages over energy, so counts and shares are approximate.", "A shell's centre is the mean energy of the middle 80% of its filled states, over all its element's atoms, and its marks are the means around their 10% and 90% points. Its count includes its share of the bonds, so a formally empty shell has one too.", "Energies are from the Fermi level, and states are counted down to −12 eV, or −17 for V 3d, Al 3p and B 2p. A shell may have gaps between its marks, so its centre is a mean and needn't be a level. Weight in a distant band can pull a mark far out, and the centre too.", "Densities of states are of both spins, and are converged to about 5%, except beside narrow peaks and in dips. Those at the Fermi level are averaged over about 0.1 eV, so beside a steep edge they take in its tail.", "The rest of the states lies in shells that aren't named, such as most elements' outer s, or in no orbital, as between the atoms. Most metals' empty p shells aren't projected on, so their neighbours' counts and shares take in part of that weight.", "The remaining notes are on the crystal's structure and ground state.", "r²SCAN can give a metal moments that are too large, or that the real one lacks, and can choose the wrong order."], "structure": {"cell": {"a": 3.072, "b": 2.952, "c": 10.975}, "sites": [["V", "2a", 0, 0, 0], ["Mn", "2a", 0, 0, 0.2934], ["Al", "2b", 0.5, 0, 0.6483], ["B", "2b", 0.5, 0, 0.4427], ["B", "2b", 0.5, 0, 0.8555]], "relaxed_in": "r²SCAN", "starting_structure": "a calculated one from the Open Quantum Materials Database"}, "values": {"filled_shells": {"V 3d": {"electrons_per_atom": 4.0, "centre_eV": -2.4, "lower_mark_eV": -6.2, "upper_mark_eV": -0.4}, "Mn 3d": {"electrons_per_atom": 5.8, "centre_eV": -2.79, "lower_mark_eV": -5.4, "upper_mark_eV": -0.9}, "Al 3p": {"electrons_per_atom": 2.2, "centre_eV": -4.26, "lower_mark_eV": -8.9, "upper_mark_eV": -1.5}, "B 2p": {"electrons_per_atom": 2.7, "centre_eV": -5.23, "lower_mark_eV": -9.6, "upper_mark_eV": -2.0}}, "states_at_the_fermi_level_per_eV_per_atom": 0.53, "mean_states_per_eV_per_atom_in_ranges_from_the_fermi_level": {"−1.5 to 0 eV": 0.51, "−0.3 to 0 eV": 0.38, "0 to 0.3 eV": 0.56, "0 to 1.5 eV": 0.48}, "shares_at_the_fermi_level_percent": {"V 3d": 49, "Mn 3d": 29, "B 2p": 7, "Al 3p": 4, "the rest": 10}, "states_at_the_fermi_level_per_eV_per_atom_of_its_element": {"V 3d": 1.3, "Mn 3d": 0.78, "Al 3p": 0.11, "B 2p": 0.098}}, "ground_state": {"method": "r²SCAN", "program": "our DFT code", "energy_above_hull_meV_per_atom": 81, "magnetic_order": "antiferromagnetic"}, "notes_on_the_results": {"notes": ["Within 1.5 eV of the Fermi level the density of states, per eV and atom and averaged over about 0.1 eV, is highest (0.84) at −1.45 eV. It stays above half of that from −1.88 to −0.73 eV, which reaches beyond those 1.5 eV. Within 1.5 eV of the Fermi level it is lowest (0.27) at +0.95 eV."]}, "run_times": {"this_property": ["Our DFT code, r²SCAN single point with density of states (10 atoms, 504 k-points, 3,024-point k-mesh for the density of states, spin-polarised): 96 s on 16 vCPUs (AMD EPYC)."]}}